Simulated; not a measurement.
{"formula": "Ba2MnS4", "space_group": "I4/mmm", "property": "Bader charges", "method": {"name": "r²SCAN+rVV10, with Bader's analysis of the density", "program": "our DFT code", "known_error": "In our tests on over 100 crystals, our DFT code's and VASP's mean charges of an element differed by 0.01 e in the median, and by about 0.3 e at most, in perchlorates, where our DFT code's match a calculation with all the electrons."}, "notes": ["Sites are numbered by element in the order of the structure's list, and are given only where an element's atoms differ by 0.05 e or more.", "A Bader charge is not an oxidation state: in a salt it's usually smaller, and in an alloy it also counts how the atoms share the space.", "Our own script averages the atoms' charges, and gives any maximum of the density on a bond between two like atoms of a non-metal or metalloid to those atoms.", "Electrons between the atoms, as in an electride, count as an atom's unless the density has a maximum there.", "The remaining notes are on the crystal's structure and ground state.", "Without a U, r²SCAN+rVV10 can turn an insulating sulfide or selenide with moments into a metal, as r²SCAN did GaV₄S₈ in our tests, though most such metals had no gap in HSE06 either.", "r²SCAN+rVV10 can give a metal moments that are too large, or that the real one lacks, and can choose the wrong order."], "structure": {"cell": {"a": 4.719, "c": 15.455}, "sites": [["Ba", "4e", 0, 0, 0.3587], ["Mn", "2a", 0, 0, 0], ["S", "4c", 0, 0.5, 0], ["S", "4e", 0, 0, 0.1568]], "relaxed_in": "r²SCAN+rVV10", "starting_structure": "a calculated one from the Alexandria database"}, "values": {"mean_charges_e": {"Ba": 1.48, "Mn": 1.34, "S": -1.08}, "charges_of_unlike_sites_e": {"S1": -0.99, "S2": -1.17}, "mean_basin_volumes_Å3": {"Ba": 26.0, "Mn": 9.3, "S": 27.7}}, "ground_state": {"method": "r²SCAN+rVV10", "program": "our DFT code", "energy_above_hull_meV_per_atom": 57, "magnetic_order": "ferromagnetic"}, "run_times": {"this_property": ["Our DFT code, r²SCAN+rVV10 single point with Bader charges (7 atoms, 512 k-points, spin-polarised): 25 s on 16 vCPUs (AMD EPYC)."]}}